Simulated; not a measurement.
{"material": "amorphous SiO₂/largely crystalline HfO₂ with an oxide layer of 75% Nd and 25% Sr", "family": "dipole layers between amorphous silica and largely crystalline hafnia", "design": {"dopant": "Nd", "codopant": "Sr", "share": 25}, "added_cations_1e14_per_cm2": {"Nd": 5.44, "Sr": 1.81}, "method": "Learned potentials made this structure. NEP89 quenched the two films, and PET-MAD relaxed them, and then, with every mass set to 25 u, melted the middle of the stack at 5000 K, held it at 3200 K for 4.5 ps, cooled it to 1400 K in 9 ps and then to 100 K, and relaxed it. r²SCAN in our DFT code at 500 eV (PAW, Γ point, dipole correction) then relaxed it for up to 12 steps, towards 0.12 eV/Å. Atoms tagged 0 stayed where the potentials put them, and those tagged 2 moved as one body. The undoped stacks' and crystalline oxides' values were calculated beforehand in our DFT code, with the same PAW files. A threshold shift is the vacuum step of a blank, which is the same stack with a layer of HfO₂, less this stack's. The learned potential is poor for open 4f shells, so it melted La in place of Nd, and only the DFT relaxation tells the two apart. There Nd is trivalent, with its 4f electrons held in the core, so their levels are left out of the gap.", "check_against_measurements": "This method missed its check: for six elements, differences between mean shifts were 0.32 V off, where 0.25 was allowed and predicting no change gives 0.44. That supports a large change's direction, and not its size. The other quantities are unchecked. No measured shift was compared for Nd. Measured with Sr alone, in other stacks: the most negative of five caps of unknown dose (Kirsch et al., Applied Physics Letters, 2008), whose shifts were 0.25 to 0.6 V in size (Sivasubramani et al., VLSI Symposium 2007).", "limits": "There is no silicon channel, gate metal or fixed charge, and the layer was put at the interface by hand. The potentials have no explicit long-range electrostatics. PET-MAD's energies favour large dipoles more than r²SCAN's do, so it probably exaggerates differences between layers. The slab's free faces can set its gap. The melt's height is fixed by an assumed volume for each oxide, which the added thickness mostly repeats.", "note": "This is one small glass. Its step scatters from glass to glass by 0.6 to 1.2 V, depending on the layer, so only the mean of many is a prediction. A state's shares are as our DFT code divides it among the atoms, and another division would give other shares.", "caution": "Some of these results are doubtful; see the notes after them.", "zero_of_the_shifts": "The blank only adds HfO₂ to HfO₂, which should shift nothing, yet its vacuum step lies 0.26 ± 0.05 V from that of the stack with no layer, for an unknown cause. So the zero of these shifts is unsure by about that much, and those from the blank were mostly more negative than the measured ones.", "threshold_shift_of_all_cells_V": {"mean": -0.916, "standard_error": 0.079, "cells": 127, "mean_from_the_stack_with_no_layer": -0.652}, "r2SCAN": {"vacuum_step_hafnia_less_silica_eV": -0.725, "slab_gap_eV": 4.023, "highest_filled_state_shares": {"Si": 0.0, "O": 0.96, "Hf": 0.04, "Nd": 0.0, "Sr": 0.0}, "lowest_empty_state_shares": {"Si": 0.03, "O": 0.6, "Hf": 0.26, "Nd": 0.08, "Sr": 0.02}, "threshold_shift_V": -0.88, "largest_force_left_eV_per_angstrom": 0.093, "dopants": {"Nd": {"effective_coordination_number": 5.64, "oxygen_bond_angstrom": 2.394, "share_of_its_oxygens_on_Si": 0.7, "share_of_its_oxygens_on_Hf": 0.53}, "Sr": {"effective_coordination_number": 5.84, "oxygen_bond_angstrom": 2.549, "share_of_its_oxygens_on_Si": 0.64, "share_of_its_oxygens_on_Hf": 0.55}}, "Si_O_Si_bridges": 37, "oxygens_on_one_Si": 22, "O_O_bonds": 0}, "structure_from_the_learned_potentials": {"cell_angstrom": [10.5, 10.5, 30.0], "elements": "Si Si O O Si O O Si O Si Si Si O O O O Si Si O O O O Si O O O O O Si O Si O O O O O Si O Si O Si O O O O O O O O O Si O Si Si Si Si O Si O O O O O Si Si O O O O O O Si O Hf O Hf O O O O O O O O O Hf O Hf Hf O O O O O O Hf Hf O Hf Hf O O O O O O Hf Hf O Hf Hf Hf O O Hf O Hf O O Hf O Hf O O Hf Hf O Hf O O O O O O Hf O O O O Hf O Hf O O O O O O O O Nd O O Nd Nd O Sr O Nd Sr Nd O Nd", "tags": "0110000100011010001011010101101001010110101110000001011100011110110101012221211111212112122112121111211222211121222122222222121122211122112211111111111111111111111", "positions_angstrom": [[4.136, 7.156, 6.614], [6.318, 1.89, 11.469], [7.486, 3.081, 11.496], [8.192, 3.64, 8.932], [0.783, 10.255, 6.266], [3.46, 0.611, 9.298], [5.888, 6.121, 8.833], [7.475, 0.187, 14.917], [10.328, 5.417, 8.211], [1.398, 2.364, 6.759], [1.23, 7.497, 6.185], [5.065, 6.97, 15.637], [8.645, 9.891, 14.11], [1.045, 3.868, 6.335], [2.683, 2.848, 10.327], [9.166, 0.664, 9.131], [3.33, 0.616, 7.691], [4.938, 7.411, 9.229], [0.895, 5.181, 13.994], [4.761, 0.127, 7.151], [6.964, 0.458, 11.292], [9.376, 7.21, 12.289], [5.347, 4.935, 7.81], [6.098, 10.115, 14.257], [4.253, 4.158, 8.72], [4.849, 6.774, 14.045], [7.31, 9.97, 7.367], [1.048, 6.525, 10.449], [0.059, 7.654, 11.234], [4.71, 5.647, 6.495], [8.626, 3.601, 10.465], [0.608, 2.029, 8.14], [0.932, 1.259, 5.63], [1.059, 0.72, 10.363], [3.703, 7.352, 8.173], [4.013, 1.157, 15.436], [5.804, 9.42, 7.435], [4.212, 4.457, 11.606], [8.415, 5.889, 12.22], [8.168, 1.87, 6.985], [10.45, 1.538, 9.536], [9.794, 10.191, 6.862], [5.334, 2.414, 10.268], [7.496, 1.799, 14.906], [5.862, 5.57, 16.04], [0.265, 6.257, 5.742], [1.03, 7.616, 7.814], [5.348, 8.243, 6.367], [2.071, 10.156, 7.284], [5.714, 8.797, 8.939], [7.937, 3.423, 7.359], [9.998, 2.733, 10.546], [8.584, 0.428, 7.609], [2.602, 1.207, 10.528], [4.183, 3.575, 10.24], [9.917, 5.016, 14.572], [6.418, 3.913, 7.182], [10.377, 4.962, 6.648], [2.784, 7.264, 5.757], [4.481, 7.299, 10.725], [0.946, 8.65, 12.105], [8.968, 5.105, 10.92], [6.901, 6.316, 12.286], [0.256, 6.779, 8.979], [6.091, 4.937, 17.534], [8.686, 4.926, 13.519], [2.973, 2.084, 7.061], [9.756, 7.859, 9.775], [0.846, 8.879, 5.415], [9.837, 3.602, 15.419], [8.918, 4.305, 6.404], [0.445, 2.381, 15.521], [3.559, 0.295, 24.521], [10.179, 7.292, 23.058], [6.045, 2.043, 22.758], [1.104, 7.596, 19.547], [6.043, 5.542, 22.765], [7.704, 4.804, 17.692], [10.176, 3.556, 20.766], [10.118, 1.212, 16.279], [10.106, 7.412, 20.852], [2.902, 9.494, 14.235], [0.794, 9.041, 22.765], [1.693, 2.86, 16.431], [0.791, 5.544, 22.771], [1.214, 3.751, 19.337], [4.889, 0.396, 20.875], [2.266, 2.044, 24.15], [6.962, 8.918, 17.838], [8.808, 3.792, 24.526], [8.768, 2.048, 22.562], [9.359, 1.581, 18.653], [2.558, 8.949, 19.461], [3.521, 2.05, 22.566], [9.743, 0.358, 20.986], [10.179, 3.793, 23.055], [3.75, 2.709, 16.626], [4.709, 9.392, 12.248], [5.077, 2.032, 19.762], [8.83, 2.102, 20.485], [6.044, 9.042, 22.762], [7.393, 9.83, 19.597], [5.61, 3.383, 17.387], [3.52, 9.041, 22.569], [3.557, 3.792, 24.524], [8.766, 5.542, 22.569], [2.265, 5.542, 24.154], [4.273, 9.06, 20.344], [1.436, 9.972, 16.653], [8.967, 9.094, 20.438], [2.265, 9.041, 24.153], [0.489, 0.496, 18.108], [8.808, 0.295, 24.516], [8.806, 7.293, 24.528], [7.514, 9.041, 24.15], [7.008, 2.346, 19.661], [10.182, 0.293, 23.049], [6.366, 3.791, 24.575], [3.516, 5.542, 22.568], [7.516, 2.044, 24.146], [3.556, 7.292, 24.523], [4.932, 0.293, 23.051], [6.369, 0.295, 24.575], [1.116, 3.791, 24.581], [3.981, 5.425, 20.123], [7.514, 5.541, 24.153], [4.699, 7.207, 20.886], [4.294, 0.369, 13.521], [1.119, 0.294, 24.576], [1.116, 7.295, 24.585], [6.366, 7.293, 24.578], [1.98, 5.781, 20.035], [10.459, 4.453, 18.054], [2.967, 1.018, 12.074], [4.928, 3.792, 23.05], [8.768, 9.039, 22.567], [4.687, 3.722, 20.816], [8.3, 7.561, 18.428], [0.794, 2.045, 22.762], [4.929, 7.29, 23.052], [5.108, 8.982, 18.563], [9.332, 6.064, 17.583], [7.518, 10.386, 16.583], [10.407, 9.314, 19.03], [0.639, 6.979, 17.787], [5.354, 5.752, 18.682], [0.896, 1.801, 14.092], [6.057, 8.123, 16.174], [5.449, 2.079, 12.849], [1.53, 1.804, 19.132], [7.954, 2.389, 17.027], [3.64, 7.205, 16.353], [3.102, 4.091, 18.485], [6.887, 8.919, 12.243], [3.638, 9.616, 16.721], [9.577, 6.194, 15.639], [2.021, 5.499, 16.297], [4.236, 1.292, 18.139], [3.247, 7.697, 12.487], [2.127, 3.461, 12.773], [0.564, 9.968, 14.346], [3.828, 3.959, 15.009], [5.66, 4.468, 13.56]]}, "structure_after_r2SCAN": {"cell_angstrom": [10.5, 10.5, 30.0], "elements": "Si Si O O Si O O Si O Si Si Si O O O O Si Si O O O O Si O O O O O Si O Si O O O O O Si O Si O Si O O O O O O O O O Si O Si Si Si Si O Si O O O O O Si Si O O O O O O Si O Hf O Hf O O O O O O O O O Hf O Hf Hf O O O O O O Hf Hf O Hf Hf O O O O O O Hf Hf O Hf Hf Hf O O Hf O Hf O O Hf O Hf O O Hf Hf O Hf O O O O O O Hf O O O O Hf O Hf O O O O O O O O Nd O O Nd Nd O Sr O Nd Sr Nd O Nd", "tags": "0110000100011010001011010101101001010110101110000001011100011110110101012221211111212112122112121111211222211121222122222222121122211122112211111111111111111111111", "positions_angstrom": [[4.136, 7.156, 6.614], [6.385, 1.912, 11.416], [7.484, 3.175, 11.493], [8.192, 3.64, 8.932], [0.783, 10.255, 6.266], [3.46, 0.611, 9.298], [5.888, 6.121, 8.833], [7.687, 0.245, 14.788], [10.328, 5.417, 8.211], [1.398, 2.364, 6.759], [1.23, 7.497, 6.185], [5.118, 6.914, 15.507], [8.832, 9.904, 13.976], [1.045, 3.868, 6.335], [2.754, 2.833, 10.395], [9.166, 0.664, 9.131], [3.33, 0.616, 7.691], [4.938, 7.411, 9.229], [0.963, 5.173, 13.88], [4.761, 0.127, 7.151], [7.097, 0.516, 11.243], [9.449, 7.269, 12.269], [5.347, 4.935, 7.81], [6.32, 10.19, 14.105], [4.253, 4.158, 8.72], [4.757, 6.604, 13.957], [7.31, 9.97, 7.367], [1.07, 6.51, 10.43], [0.144, 7.674, 11.213], [4.71, 5.647, 6.495], [8.644, 3.659, 10.453], [0.608, 2.029, 8.14], [0.932, 1.259, 5.63], [1.058, 0.748, 10.373], [3.703, 7.352, 8.173], [4.09, 1.027, 15.334], [5.804, 9.42, 7.435], [4.372, 4.432, 11.578], [8.461, 5.971, 12.165], [8.168, 1.87, 6.985], [10.443, 1.554, 9.539], [9.794, 10.191, 6.862], [5.405, 2.386, 10.189], [7.708, 1.847, 14.772], [6.018, 5.565, 15.872], [0.265, 6.257, 5.742], [1.03, 7.616, 7.814], [5.348, 8.243, 6.367], [2.071, 10.156, 7.284], [5.714, 8.797, 8.939], [7.937, 3.423, 7.359], [9.991, 2.761, 10.534], [8.584, 0.428, 7.609], [2.615, 1.194, 10.539], [4.255, 3.548, 10.225], [9.978, 5.0, 14.447], [6.418, 3.913, 7.182], [10.377, 4.962, 6.648], [2.784, 7.264, 5.757], [4.409, 7.229, 10.678], [1.065, 8.641, 12.087], [8.959, 5.19, 10.84], [6.968, 6.459, 12.274], [0.256, 6.779, 8.979], [6.222, 4.82, 17.321], [8.728, 4.938, 13.408], [2.973, 2.084, 7.061], [9.807, 7.905, 9.776], [0.846, 8.879, 5.415], [9.902, 3.583, 15.283], [8.918, 4.305, 6.404], [0.526, 2.376, 15.351], [3.626, 0.076, 24.311], [10.246, 7.073, 22.848], [6.112, 1.824, 22.548], [1.222, 7.449, 19.393], [6.11, 5.323, 22.555], [7.829, 4.685, 17.523], [10.263, 3.327, 20.562], [10.254, 1.202, 16.142], [10.181, 7.202, 20.634], [3.063, 9.395, 14.167], [0.861, 8.822, 22.555], [1.826, 2.889, 16.154], [0.859, 5.324, 22.561], [1.281, 3.617, 19.154], [4.984, 0.175, 20.691], [2.333, 1.824, 23.94], [7.052, 8.88, 17.6], [8.875, 3.572, 24.316], [8.836, 1.829, 22.352], [9.409, 1.346, 18.482], [2.677, 8.803, 19.238], [3.588, 1.831, 22.356], [9.804, 0.142, 20.789], [10.246, 3.574, 22.845], [3.874, 2.629, 16.475], [4.91, 9.295, 12.227], [5.181, 1.826, 19.621], [8.889, 1.887, 20.293], [6.111, 8.823, 22.552], [7.464, 9.709, 19.405], [5.776, 3.274, 17.088], [3.587, 8.822, 22.359], [3.624, 3.573, 24.314], [8.833, 5.323, 22.359], [2.332, 5.322, 23.944], [4.391, 8.854, 20.117], [1.477, 9.842, 16.443], [9.024, 8.885, 20.212], [2.332, 8.822, 23.943], [0.552, 0.336, 17.926], [8.875, 0.076, 24.306], [8.873, 7.074, 24.318], [7.581, 8.822, 23.94], [7.092, 2.203, 19.441], [10.249, 0.074, 22.839], [6.434, 3.572, 24.366], [3.583, 5.323, 22.358], [7.583, 1.824, 23.936], [3.623, 7.073, 24.313], [4.999, 0.074, 22.841], [6.436, 0.076, 24.366], [1.183, 3.572, 24.372], [4.078, 5.225, 19.91], [7.581, 5.322, 23.943], [4.791, 7.005, 20.673], [4.452, 0.299, 13.435], [1.186, 0.075, 24.366], [1.183, 7.076, 24.375], [6.433, 7.074, 24.368], [2.072, 5.601, 19.826], [10.516, 4.308, 17.891], [3.028, 0.888, 12.052], [4.995, 3.573, 22.84], [8.835, 8.82, 22.358], [4.768, 3.531, 20.626], [8.359, 7.497, 18.208], [0.861, 1.825, 22.552], [4.996, 7.071, 22.842], [5.209, 8.868, 18.333], [9.422, 5.98, 17.442], [7.668, 10.4, 16.435], [10.517, 9.135, 18.87], [0.743, 6.834, 17.645], [5.457, 5.577, 18.489], [0.935, 1.789, 13.91], [6.086, 8.149, 15.905], [5.485, 2.077, 12.777], [1.62, 1.682, 18.845], [8.131, 2.37, 16.904], [3.742, 7.144, 16.311], [3.213, 3.935, 18.281], [7.124, 9.004, 12.246], [3.693, 9.532, 16.59], [9.616, 6.167, 15.514], [2.14, 5.439, 16.161], [4.353, 1.169, 17.977], [3.341, 7.713, 12.477], [2.404, 3.444, 12.878], [0.737, 10.021, 14.169], [4.013, 3.859, 14.85], [5.809, 4.472, 13.433]]}, "notes_on_the_results": {"known_limit": "Where our DFT code holds a lanthanide's 4f shell in the core, it uses pslibrary's PAW files with an added f projector. That projector was set by agreement with VASP, so a repeat in VASP isn't wholly independent. "}, "run_times": ["melt and quench of 2 cells with the learned potential PET-MAD, 64 runs (163 atoms): 2,033 to 6,012 s each on 4 vCPUs (AMD EPYC, Intel Xeon).", "r²SCAN relaxation in our DFT code, 127 runs (163 atoms): 137 to 803 s each on 16 vCPUs (AMD EPYC, Intel Xeon).", "HSE06 single point in our DFT code, 4 runs (163 atoms): 498 to 912 s each on 16 vCPUs (AMD EPYC, Intel Xeon)."]}